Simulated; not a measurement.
{"formula": "PtIn7GeO8", "space_group": "F-43m", "property": "optical response and colour of a metal", "method": {"name": "r²SCAN", "program": "dft", "known_error": "In our tests on 21 metals, its reflectance near 633 nm missed the measured one by 4 percentage points in the median, but by 19 to 28 in copper, TiN and AuAl₂, and in an earlier test by 38 in VN."}, "notes": ["The spectrum is that of independent particles, without local fields or spin–orbit coupling. The free electrons' damping isn't calculated, but taken as 0.1 eV. The transitions between bands are smeared by 0.1 eV, and their lifetimes, which would smooth peaks and dips, are left out.", "A reflectance is a flat surface's at normal incidence, and the colour is that of its mirror reflection in daylight. They and ε are means over polarisations. The film is free-standing and has that mean ε, and the sunlight is AM1.5G. The sphere is far smaller than the wavelength, and a value for a range is a mean over photon energy. The dip is the lowest clear local minimum from 390 to 750 nm, and its place is only rough.", "The lowest plasmon is taken as the first energy at which ε₁ rises through zero with an ε₂ under 2, or under 5 if that zero is sharp. The strongest peak of energy loss can lie far higher."], "structure": {"cell": {"a": 10.215}, "sites": [["Pt", "4a", 0, 0, 0], ["In", "4c", 0.25, 0.25, 0.25], ["In", "24f", 0.2543, 0, 0], ["Ge", "4d", 0.75, 0.75, 0.75], ["O", "16e", 0.3772, 0.3772, 0.3772], ["O", "16e", 0.65, 0.65, 0.65]], "relaxed_in": "r²SCAN", "starting_structure": "a guess, made by putting other elements into another crystal's structure, and relaxing or resizing it with learned potentials"}, "values": {"unscreened_plasma_energy_of_free_electrons_eV": 1.51, "lowest_plasmon_eV": 0.54, "interband_onset_eV": 1.83, "width_of_clear_window_above_plasmon_eV": 1.29, "reflectance_percent": {"450 nm": 27, "550 nm": 28, "633 nm": 32, "650 nm": 31}, "permittivity_at_633_nm": {"ε1": 12, "ε2": 4.4}, "dip_in_reflectance": {"wavelength_nm": 500, "reflectance_percent": 22}, "interband_ε2": {"0.5 eV": 0.02, "0.75 eV": 0.12, "1 eV": 0.25, "1.25 eV": 0.4, "1.5 eV": 0.46, "2 eV": 5.7, "3 eV": 9.3, "5 eV": 4.2}, "colour_CIELAB": {"L*": 59, "a*": 8, "b*": 0, "C*": 8}, "sunlight_absorbed_by_an_opaque_piece_percent": 76, "daylight_through_a_10_nm_film_percent": 57, "absorption_of_a_small_sphere_in_water_um2_per_um3": {"400 to 700 nm": 7.7, "700 to 1350 nm": 0.68}, "mean_interband_ε2_from_800_to_2500_nm": 0.26}, "ground_state": {"method": "r²SCAN", "program": "dft", "energy_above_hull_meV_per_atom": 27, "magnetic_order": "none"}, "notes_on_the_results": {"notes": ["With the transitions between bands, the lowest plasmon lies at 0.54 eV, where the mean ε₁ rises through zero and ε₂, with the free electrons' part, is 1.4.", "Up to 8 eV, the mean ε₂ of the transitions between bands has local peaks of 5.4 at 2.2 eV, 9.8 at 3.1 eV, 6.4 at 3.9 eV and 5.1 at 6.2 eV. It first reaches 1 at 1.83 eV. It stays under 1 from the plasmon up to 1.83 eV, which is a clear window of 1.29 eV.", "Between 0.5 and 5 eV, a small sphere of it in water absorbs with its most prominent peak at 4.26 eV, where its cross-section for each volume is 41 μm² per μm³ and ε is 2.0 + 4.7i. The sphere's plasmon needs ε₁ near −3.5 and a small ε₂.", "The remaining notes are on the crystal's structure and ground state.", "The ground state's Fermi level lies about 1.4 eV above a gap of about 0.7 eV, with 1 electron between them for every 17 atoms."]}, "run_times": {"this_property": ["r²SCAN single point with independent-particle optics (17 atoms, 6×6×6 k-mesh, 86 empty bands): 24 min on 4 vCPUs (AMD EPYC)."]}}